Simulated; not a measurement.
{"formula": "SrMnN3", "space_group": "Cmcm", "property": "orbital make-up of the electronic states", "method": {"name": "r²SCAN, with Löwdin's projections of the states", "program": "our DFT code", "known_error": "In our tests on 61 crystals, our DFT code and VASP agreed within 0.05 eV on a centre and 1 point on a share nine times in ten, but another choice of orbitals often changes a share by 10 to 60% of itself, and typically moves a centre by 0.1 eV, or by 0.3 for an early metal's d and 0.7 for a metal's p."}, "notes": ["Our DFT code projects the states on free atoms' orbitals, made orthogonal by Löwdin's method, and our own script averages over energy, so counts and shares are approximate.", "A shell's centre is the mean energy of the middle 80% of its filled states, over all its element's atoms, and its marks are the means around their 10% and 90% points. Its count includes its share of the bonds, so a formally empty shell has one too.", "What a shell has below the lowest energy that is counted, as in the 2s bands of N, O and F, is left out, so its count can be short.", "Energies are from the Fermi level, and states are counted down to −12 eV. A shell may have gaps between its marks, so its centre is a mean and needn't be a level. Weight in a distant band can pull a mark far out, and the centre too.", "Densities of states are of both spins, and are converged to about 5%, except beside narrow peaks and in dips. Those at the Fermi level are averaged over about 0.1 eV, so beside a steep edge they take in its tail.", "The rest of the states lies in shells that aren't named, such as most elements' outer s, or in no orbital, as between the atoms. Most metals' empty p shells aren't projected on, so their neighbours' counts and shares take in part of that weight.", "The empty d shell of Sr is projected on for the shares, and not for the counts.", "The d shell of Sr is wide enough to take in part of the neighbours' states, so its weight at the Fermi level can be too high.", "The remaining notes are on the crystal's structure and ground state.", "r²SCAN can give a metal moments that are too large, or that the real one lacks, and can choose the wrong order."], "caution": "The crystal's structure or ground state is in some doubt; see the notes after the results.", "values": {"filled_shells": {"Mn 3d": {"electrons_per_atom": 5.4, "centre_eV": -3.09, "lower_mark_eV": -6.6, "upper_mark_eV": -0.6}, "N 2p": {"electrons_per_atom": 3.8, "centre_eV": -5.33, "lower_mark_eV": -7.9, "upper_mark_eV": -1.4}}, "states_at_the_fermi_level_per_eV_per_atom": 0.26, "mean_states_per_eV_per_atom_in_ranges_from_the_fermi_level": {"−1.5 to 0 eV": 0.42, "−0.3 to 0 eV": 0.3, "0 to 0.3 eV": 0.31, "0 to 1.5 eV": 0.27}, "shares_at_the_fermi_level_percent": {"Mn 3d": 46, "N 2p": 43, "Sr 4d": 5, "the rest": 6}, "states_at_the_fermi_level_per_eV_per_atom_of_its_element": {"Sr 4d": 0.071, "Mn 3d": 0.6, "N 2p": 0.19}}, "structure": {"cell": {"a": 4.094, "b": 11.976, "c": 5.558}, "sites": [["Sr", "4c", 0, 0.3741, 0.25], ["Mn", "4c", 0, 0.0901, 0.25], ["N", "4a", 0, 0, 0], ["N", "8g", 0.1536, 0.6857, 0.25]], "relaxed_in": "r²SCAN", "starting_structure": "a calculated one from the Alexandria database"}, "ground_state": {"method": "r²SCAN", "program": "our DFT code", "energy_above_hull_meV_per_atom": 65, "magnetic_order": "antiferromagnetic"}, "notes_on_the_results": {"notes": ["Within 1.5 eV of the Fermi level the density of states, per eV and atom and averaged over about 0.1 eV, is highest (0.63) at −0.35 eV. It stays above half of that from −0.53 to −0.18 eV. Within 1.5 eV of the Fermi level it is lowest (0.022) at +0.75 eV.", "The remaining notes are on the crystal's structure and ground state.", "Without a U, r²SCAN may turn an insulating nitride with moments into a metal: in our tests HSE06 opened a gap of over 0.3 eV in 12 of 40 such metals."]}, "run_times": {"this_property": ["Our DFT code, r²SCAN single point with density of states, 2 runs (10 atoms, 567 k-points, 3,468-point k-mesh for the density of states, spin-polarised): 1.8 to 1.9 min each on 16 vCPUs (AMD EPYC).", "Of these, the runs added for the analysis of the shells (methods run: r²SCAN) used 30 vCPU-minutes.", "Of these, the runs added for the analysis of the Fermi level (methods run: r²SCAN) used 29 vCPU-minutes.", "A calculation may also rest on runs that weren't added for it."]}}